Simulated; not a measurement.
{"formula": "CsLa(CO3)2", "space_group": "C2/c", "property": "band gap", "method": {"name": "HSE06, without phonons or spin–orbit coupling, but for the values that name the coupling", "program": "dft"}, "notes": ["Coordinates of k are in the reciprocal axes of the conventional cell."], "caution": "The crystal's structure or ground state is in some doubt; see the notes after the results.", "values": {"band_gap_eV": 6.08, "gap_type": "direct", "valence_top_at": "zone-boundary point k = (0, 1, 0)", "conduction_bottom_at": "zone-boundary point k = (0, 1, 0)", "least_direct_gap_eV": 6.08, "band_gap_with_spin_orbit_eV": 6.08}, "structure": {"cell": {"a": 9.294, "b": 9.745, "c": 7.517, "beta": 111.71}, "sites": [["Cs", "4e", 0, 0.1088, 0.25], ["La", "4e", 0, 0.604, 0.25], ["C", "8f", 0.2236, 0.3809, 0.2483], ["O", "8f", 0.0896, 0.3838, 0.1069], ["O", "8f", 0.1775, 0.2123, 0.7398], ["O", "8f", 0.2499, 0.0246, 0.6247]], "relaxed_in": "r²SCAN", "starting_structure": "a calculated one from the Alexandria database"}, "ground_state": {"method": "r²SCAN", "program": "dft", "energy_above_hull_meV_per_atom": 7, "band_gap_eV": 4.83, "magnetic_order": "none"}, "notes_on_the_results": {"notes": ["Spin–orbit coupling doesn't change the gap in r²SCAN on this structure, and so is taken not to change HSE06's.", "The remaining notes are on the crystal's structure and ground state.", "The crystal lies 7 meV per atom above another structure of this formula, one built by analogy with a form of CsPrC₂O₆, in space group P-1."], "on_the_method": {"known_error": "In our tests on 19 crystals other than halides to which it gave over 6 eV, HSE06 missed the measured gap, mostly an edge of absorption, by 0.65 eV on average, and was usually too narrow."}}, "run_times": {"this_property": ["HSE06 single point with band energies (20 atoms, 18 k-points, bands at 4 k-points): 14 s on 16 vCPUs (AMD EPYC).", "r²SCAN+SOC single point with band energies (20 atoms, 36 k-points, with a search for the band edges over many further k-points): 15 s on 16 vCPUs (AMD EPYC).", "Together these used 7.7 vCPU-minutes.", "Of these, the runs added for a study of the band edges with spin–orbit coupling (methods run: r²SCAN+SOC) used 4.0 vCPU-minutes.", "A calculation may also rest on runs that weren't added for it."]}}